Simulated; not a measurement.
{"formula": "Zr4Rh", "space_group": "I4/m", "property": "plasma frequency and Fermi velocity", "method": {"name": "r²SCAN", "program": "The DFT code and BoltzTraP2 26.3.1", "known_error": "In our tests on 28 metals, its plasma frequencies missed the measured ones by 13% in the median and were mostly too high, most of all in the magnets Fe and FeSn, at 1.7 and 2.6 times the measured."}, "notes": ["BoltzTraP2 interpolated the bands from 686 irreducible k-points. The sums over the Fermi surface are at 300 K, without spin–orbit coupling. The plasma frequency is Drude's, unscreened. All electrons are taken to have one mean free path λ, which isn't calculated. Correlations that make electrons heavier are left out."], "structure": {"cell": {"a": 7.835, "c": 3.381}, "sites": [["Zr", "8h", 0.2206, 0.4139, 0], ["Rh", "2a", 0, 0, 0]], "relaxed_in": "r²SCAN", "starting_structure": "a calculated one from the Alexandria database"}, "values": {"plasma_frequency_eV": 4.22, "rms_fermi_velocity_1e5_m_per_s": 3.78, "resistivity_times_mean_free_path_1e-16_ohm_m2": 11.1, "lowest_plasma_frequency_eV": 3.72, "highest_plasma_frequency_eV": 5.08, "resistivity_times_mean_free_path_along_best_axis_1e-16_ohm_m2": 7.68, "resistivity_times_mean_free_path_along_worst_axis_1e-16_ohm_m2": 14.3}, "ground_state": {"method": "r²SCAN", "program": "dft", "energy_above_hull_meV_per_atom": 19, "magnetic_order": "none"}, "notes_on_the_results": {"notes": ["The plasma frequency is 3.72 eV in the ab plane and 5.08 along c, with a root mean square of 4.22. On their own k-mesh, these sums have 0.99 states per eV and atom at the Fermi level.", "The resistivity times λ is 14.3 × 10⁻¹⁶ Ω m² in the ab plane and 7.68 along c, with a harmonic mean of 11.1."]}, "run_times": {"this_property": ["r²SCAN single point with band energies, 4 runs (5 atoms, 648 k-points): from 22 s (bands at 96 k-points) to 30 s (bands at 320 k-points) on 4 vCPUs (Intel Xeon), summing to 1.8 min.", "r²SCAN single point with band energies (5 atoms, 648 k-points, bands at 686 k-points): 13 s on 16 vCPUs (Intel Xeon).", "BoltzTraP2, band interpolation and Boltzmann transport, 3 runs (5 atoms, 5 bands): from 3 s (96 irreducible k-points) to 5 s (686 irreducible k-points) on 4 vCPUs (AMD EPYC), summing to 13 s.", "Together these used 12 vCPU-minutes."]}}